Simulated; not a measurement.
{"material": "MgGa₂ on Ge(001)", "family": "metallic compounds on silicon and germanium", "design": {"semiconductor": "Ge", "face": "(001)", "contact": "MgGa2"}, "name": "MgGa₂ on Ge(001)", "semiconductor": "Ge", "semiconductor_face": "(001)", "contact": "MgGa2", "contact_structure": "relaxed from COD 1523559", "contact_space_group": "P6_3/mmc", "spin": "none, so any magnetic order is left out", "terminating_element": null, "segregated_element": null, "method": "Periodic cells of alternating semiconductor and contact, each with two interfaces and its own orientation of the contact, which takes the strain. The learned potential PET-MAD chose each cell's endings and arrangement. Our DFT code then relaxed all but the semiconductor's middle in r²SCAN (PAW, 480 eV). A barrier joins r²SCAN's Fermi level to the bulk's HSE06 band edges through the electrostatic potential in that middle, with spin–orbit coupling in the valence edge. It and the interface energy are means of the cell's two interfaces. The interface energy is against the bulk semiconductor and the strained contact, whose strain energy is the learned potential's, at the chemical potentials given, which are in the middle of any range that is left free, and against the pure element for any added atoms. That with no reservoir has each cell at the potentials that favour it least, of those that the two crystals allow. A relaxation has settled once its forces are under 0.12 eV/Å and the next step promises under 0.03 eV, or once they are under 0.35 eV/Å and two steps have gained under 0.03 eV.", "check_against_measurements": {"summary": "This method failed its comparison with measurements on such contacts. Against published barriers of 12 compound contacts on Si and Ge, half of them sputtered nitrides and most with one reading, it was 0.30 eV off (root mean square). The difference between two contacts was 0.36 eV off, which is worse than the 0.26 eV of predicting none, and had the right sign in only 7 of 18 pairs that differ by 0.2 eV or more. Three of the nitrides, including the worst miss, had an amorphous layer at the interface, which the calculation lacks, but it fails without them too. SiGe and interface energies are unchecked. So these values are this method's, and aren't known to be a real contact's.", "properties": {}}, "known_limit": "In the comparison with measurements, six of the seven contacts on Ge whose electron barriers were calculated under 0.35 eV measure 0.49 to 0.60 eV. So a low calculated electron barrier on Ge, or a high one for holes, is probably not a real contact's.", "notes": ["with one cell, the barrier is that of the arrangement found, and another search could give a different one", "every interface is clean and at 0 K; the search lets the outer 3 to 4 Å of each crystal mix, which for a reactive metal can take up most or all of the contact, as that may be only 11 Å thick", "the search is short and can miss the lowest arrangement, and the barriers have no image lowering or band bending", "the k-mesh is shifted to leave out the zone's centre, so states at a band's very edge aren't sampled; a negative barrier means that the Fermi level lies in the band, and its size is rough", "VASP supplied the band edges' small steps from the k-mesh to the true extrema, and the spin–orbit shift"], "electron_barrier_eV": 0.45, "hole_barrier_eV": 0.2, "hse06_band_gap_eV": 0.65, "interface_energy_J_per_m2": 0.54, "interface_energy_with_no_reservoir_J_per_m2": 0.58, "values_are": "means over the cells", "cells_without_a_result": 0, "barrier_standard_error_eV": 0.17, "barrier_standard_error_is": "from the difference between a cell's two interfaces", "chemical_potentials_against_the_elements_eV": {"Ge": 0.0, "Mg": -0.22, "Ga": -0.11}, "cells": [{"contact_face": "(10-11)", "contact_strains_percent": [0.7, -5.1], "area_angstrom2": 96.6, "formula": "Ga46Ge95Mg25", "electron_barrier_eV": 0.45, "hole_barrier_eV": 0.2, "interface_energy_J_per_m2": 0.54, "rough_electron_barriers_at_the_semiconductors_upper_and_lower_faces_from_the_field_in_its_middle_eV": [0.62, 0.28], "depth_of_the_deepest_atom_whose_bonding_differs_from_the_bulks_angstrom": 4.2, "k_mesh": [4, 2, 1], "largest_force_eV_per_angstrom": 0.058, "relaxation_settled": true, "thickest_mixed_layer_angstrom": 1.0, "contact_atoms": 71, "contact_atoms_over_3.6_angstrom_from_the_semiconductors": 48, "structure_from_the_learned_potential": {"lattice_angstrom": [[-8.027, 0.0, 0.0], [-4.013, -12.04, 0.0], [3.908, 1.233, 36.388]], "species": ["Ga", "Ga", "Ga", "Ga", "Ga", "Ga", "Mg", "Mg", "Ga", "Ga", "Ga", "Mg", "Ga", "Mg", "Ga", "Mg", "Ga", "Ga", "Mg", "Ge", "Ge", "Ge", "Ge", "Ge", "Ge", "Mg", "Ge", "Ge", "Ge", "Ge", "Ge", "Ge", "Ge", "Ge", "Ge", "Ge", "Ge", "Ge", "Ge", "Ge", "Ge", "Ge", "Ge", "Ge", "Ge", "Ge", "Ge", "Ge", "Ge", "Ge", "Ge", "Ge", "Ge", "Ge", "Ge", "Ge", "Ge", "Ge", "Ge", "Ge", "Ge", "Ge", "Ge", "Ge", "Ge", "Ge", "Ge", "Ge", "Ge", "Ge", "Ge", "Ge", "Ge", "Ge", "Ge", "Ge", "Ge", "Ge", "Ge", "Ge", "Ge", "Ge", "Ge", "Ge", "Ge", "Ge", "Ge", "Ge", "Ge", "Ge", "Ge", "Ge", "Ge", "Ge", "Ge", "Ge", "Ge", "Ge", "Ge", "Ge", "Ge", "Ge", "Ge", "Ge", "Ge", "Ge", "Ge", "Ge", "Ge", "Ge", "Ge", "Ga", "Ge", "Ge", "Ge", "Ge", "Mg", "Ga", "Ga", "Ga", "Ga", "Mg", "Mg", "Ga", "Mg", "Ga", "Ga", "Mg", "Ga", "Mg", "Ga", "Ga", "Ga", "Ga", "Ga", "Ga", "Mg", "Mg", "Mg", "Ga", "Ga", "Ga", "Ga", "Ga", "Ga", "Mg", "Mg", "Mg", "Ga", "Ga", "Ga", "Ga", "Ga", "Ga", "Mg", "Mg", "Mg", "Ga", "Ga", "Ga", "Ga", "Ga", "Ga", "Mg", "Mg", "Mg"], "cartesian_positions_angstrom": [[-6.904, -3.182, -14.732], [-4.279, -11.18, -14.511], [-5.406, -7.229, -14.151], [-4.944, -4.739, -13.783], [-3.613, -8.902, -13.566], [-6.462, -0.901, -13.741], [-9.379, -10.532, -13.297], [-2.459, -6.382, -13.263], [-9.05, -3.854, -13.261], [-7.69, -7.91, -12.913], [-6.559, -11.828, -13.082], [-3.827, -2.39, -12.66], [-1.23, -1.701, -11.872], [-6.742, -3.159, -11.977], [-8.154, -5.782, -11.622], [-3.938, -11.238, -11.682], [-7.554, -9.972, -11.467], [-4.23, -5.296, -11.373], [-3.917, -8.238, -10.934], [-9.834, -10.133, -10.322], [-2.096, -5.956, -10.15], [-6.181, -5.966, -10.07], [-5.304, -2.074, -10.016], [-5.724, -10.021, -9.942], [-2.731, -2.033, -9.876], [-8.003, -1.938, -9.337], [-10.025, -8.081, -8.739], [-9.908, -12.006, -8.676], [-5.958, -4.027, -8.531], [-2.088, -4.05, -8.541], [-6.018, -7.991, -8.574], [-6.072, -12.01, -8.523], [-7.975, -0.008, -7.167], [-3.976, -8.02, -7.178], [-8.057, -8.018, -7.185], [-8.039, -3.979, -7.132], [-8.039, -11.989, -7.056], [-4.017, -4.077, -7.022], [-8.035, -6.017, -5.717], [-8.021, -1.987, -5.681], [-4.001, -6.08, -5.655], [-4.015, -2.004, -5.681], [-8.037, -9.981, -5.674], [-4.005, -10.023, -5.719], [-6.02, -10.033, -4.257], [-6.02, -6.02, -4.257], [-10.033, -10.033, -4.257], [-2.007, -6.02, -4.257], [-2.007, -2.007, -4.257], [-6.02, -2.007, -4.257], [-6.02, -8.027, -2.838], [-6.02, -4.013, -2.838], [-10.033, -8.027, -2.838], [-2.007, -4.013, -2.838], [-2.007, 0.0, -2.838], [-6.02, 0.0, -2.838], [-4.013, -12.04, -1.419], [-4.013, -8.027, -1.419], [-8.027, -12.04, -1.419], [-8.027, -8.027, -1.419], [-8.027, -4.013, -1.419], [-4.013, -4.013, -1.419], [-4.013, -10.033, 0.0], [-4.013, -6.02, 0.0], [-8.027, -10.033, 0.0], [-8.027, -6.02, 0.0], [-8.027, -2.007, 0.0], [-4.013, -2.007, 0.0], [-6.02, -2.007, 1.419], [-10.033, -10.033, 1.419], [-2.007, -2.007, 1.419], [-6.02, -10.033, 1.419], [-6.02, -6.02, 1.419], [-2.007, -6.02, 1.419], [-6.02, 0.0, 2.838], [-10.033, -8.027, 2.838], [-2.007, 0.0, 2.838], [-6.02, -8.027, 2.838], [-6.02, -4.013, 2.838], [-2.007, -4.013, 2.838], [-4.013, -4.013, 4.257], [-8.027, -12.04, 4.257], [-8.027, -4.013, 4.257], [-4.013, -12.04, 4.257], [-4.013, -8.027, 4.257], [-8.027, -8.027, 4.257], [-4.019, -2.01, 5.694], [-8.028, -10.039, 5.686], [-8.005, -2.009, 5.686], [-4.028, -10.038, 5.687], [-4.009, -6.011, 5.673], [-8.05, -6.014, 5.67], [-6.034, -5.955, 7.054], [-1.992, -2.06, 7.087], [-6.032, -10.029, 7.126], [-10.044, -10.067, 7.108], [-10.041, -6.042, 7.12], [-6.019, -1.985, 7.154], [-6.027, -7.934, 8.463], [-2.061, -0.064, 8.5], [-10.032, -8.072, 8.524], [-1.954, -4.043, 8.561], [-6.015, -4.007, 8.564], [-10.102, -12.023, 8.618], [-4.029, -8.051, 9.912], [-8.008, -8.012, 9.918], [-3.978, -4.024, 9.966], [-8.043, -12.065, 9.99], [-4.142, -12.051, 10.028], [-7.993, -4.051, 10.054], [-7.454, -10.005, 11.243], [-4.91, -9.917, 11.278], [-3.809, -6.069, 11.39], [-4.16, -2.05, 11.446], [-7.894, -6.092, 11.482], [-8.268, -2.051, 11.515], [-11.24, -11.494, 12.608], [-5.8, -6.696, 12.718], [-6.209, -2.109, 12.855], [-9.858, -6.044, 13.002], [-2.276, -1.954, 12.995], [-3.412, -8.487, 13.198], [-4.533, -4.304, 13.407], [-8.893, -10.101, 13.274], [-6.263, -9.283, 13.904], [-7.214, -11.902, 14.291], [-2.093, -3.956, 14.642], [-7.556, -5.315, 14.42], [-9.112, -7.936, 14.66], [-0.601, -1.302, 15.06], [-5.145, -6.771, 15.208], [-6.204, -2.954, 15.312], [-3.854, -10.699, 15.22], [-3.259, -8.439, 16.071], [-4.255, -4.477, 16.143], [-5.823, -0.335, 14.755], [-8.874, -10.28, 16.364], [-2.024, -6.065, 16.646], [-3.833, -1.621, 16.349], [-7.329, -7.428, 16.46], [-8.432, -3.564, 16.585], [-6.031, -11.314, 16.515], [-6.725, -9.378, 18.029], [-7.841, -5.52, 18.177], [-1.325, -1.441, 17.848], [-11.753, -10.845, 18.038], [-5.08, -6.91, 18.018], [-6.18, -2.969, 18.157], [-10.743, -8.334, 18.632], [-3.848, -4.498, 18.691], [-5.367, -0.332, 18.451], [-8.948, -10.028, 19.294], [-2.025, -6.086, 19.564], [-3.535, -2.039, 19.137], [-6.581, -11.583, 19.798], [-7.761, -7.623, 20.04], [-9.205, -3.486, 19.765], [-4.926, -9.068, 19.915], [-6.075, -5.068, 19.99], [-7.589, -1.036, 19.699], [-4.267, -11.237, 21.351], [-5.457, -7.079, 21.473], [-6.91, -2.975, 21.289], [-5.422, -0.396, 21.355], [-10.717, -8.406, 21.501], [-3.772, -4.609, 21.599]]}, "structure_relaxed_in_r2scan": {"lattice_angstrom": [[-8.027, 0.0, 0.0], [-4.013, -12.04, 0.0], [3.857, 1.231, 36.35]], "species": ["Ga", "Ga", "Ga", "Ga", "Ga", "Ga", "Mg", "Mg", "Ga", "Ga", "Ga", "Mg", "Ga", "Mg", "Ga", "Mg", "Ga", "Ga", "Mg", "Ge", "Ge", "Ge", "Ge", "Ge", "Ge", "Mg", "Ge", "Ge", "Ge", "Ge", "Ge", "Ge", "Ge", "Ge", "Ge", "Ge", "Ge", "Ge", "Ge", "Ge", "Ge", "Ge", "Ge", "Ge", "Ge", "Ge", "Ge", "Ge", "Ge", "Ge", "Ge", "Ge", "Ge", "Ge", "Ge", "Ge", "Ge", "Ge", "Ge", "Ge", "Ge", "Ge", "Ge", "Ge", "Ge", "Ge", "Ge", "Ge", "Ge", "Ge", "Ge", "Ge", "Ge", "Ge", "Ge", "Ge", "Ge", "Ge", "Ge", "Ge", "Ge", "Ge", "Ge", "Ge", "Ge", "Ge", "Ge", "Ge", "Ge", "Ge", "Ge", "Ge", "Ge", "Ge", "Ge", "Ge", "Ge", "Ge", "Ge", "Ge", "Ge", "Ge", "Ge", "Ge", "Ge", "Ge", "Ge", "Ge", "Ge", "Ge", "Ge", "Ga", "Ge", "Ge", "Ge", "Ge", "Mg", "Ga", "Ga", "Ga", "Ga", "Mg", "Mg", "Ga", "Mg", "Ga", "Ga", "Mg", "Ga", "Mg", "Ga", "Ga", "Ga", "Ga", "Ga", "Ga", "Mg", "Mg", "Mg", "Ga", "Ga", "Ga", "Ga", "Ga", "Ga", "Mg", "Mg", "Mg", "Ga", "Ga", "Ga", "Ga", "Ga", "Ga", "Mg", "Mg", "Mg", "Ga", "Ga", "Ga", "Ga", "Ga", "Ga", "Mg", "Mg", "Mg"], "cartesian_positions_angstrom": [[-6.818, -3.192, -14.67], [-4.269, -11.207, -14.52], [-5.417, -7.227, -14.143], [-4.87, -4.733, -13.759], [-3.635, -8.905, -13.642], [-6.438, -0.866, -13.76], [-9.396, -10.506, -13.277], [-2.451, -6.401, -13.265], [-8.99, -3.866, -13.239], [-7.684, -7.903, -12.958], [-6.556, -11.836, -13.08], [-3.836, -2.347, -12.663], [-1.212, -1.716, -11.842], [-6.71, -3.15, -11.934], [-8.182, -5.8, -11.599], [-3.924, -11.27, -11.68], [-7.559, -9.965, -11.451], [-4.266, -5.433, -11.385], [-3.894, -8.304, -10.978], [-9.836, -10.136, -10.314], [-2.12, -5.952, -10.13], [-6.22, -5.973, -10.046], [-5.3, -2.038, -9.976], [-5.713, -10.019, -9.96], [-2.754, -2.011, -9.873], [-8.016, -1.943, -9.328], [-10.022, -8.076, -8.729], [-9.915, -11.988, -8.644], [-5.971, -4.027, -8.514], [-2.112, -4.037, -8.531], [-6.047, -8.004, -8.569], [-6.09, -11.994, -8.518], [-7.986, 0.003, -7.149], [-3.989, -8.007, -7.191], [-8.067, -8.022, -7.174], [-8.05, -3.989, -7.11], [-8.04, -11.998, -7.04], [-4.03, -4.064, -7.011], [-8.039, -6.037, -5.711], [-8.023, -1.987, -5.678], [-4.0, -6.075, -5.656], [-4.015, -2.005, -5.674], [-8.04, -9.983, -5.671], [-4.012, -9.997, -5.724], [-6.02, -10.033, -4.257], [-6.02, -6.02, -4.257], [-10.033, -10.033, -4.257], [-2.007, -6.02, -4.257], [-2.007, -2.007, -4.257], [-6.02, -2.007, -4.257], [-6.02, -8.027, -2.838], [-6.02, -4.013, -2.838], [-10.033, -8.027, -2.838], [-2.007, -4.013, -2.838], [-2.007, 0.0, -2.838], [-6.02, 0.0, -2.838], [-4.013, -12.04, -1.419], [-4.013, -8.027, -1.419], [-8.027, -12.04, -1.419], [-8.027, -8.027, -1.419], [-8.027, -4.013, -1.419], [-4.013, -4.013, -1.419], [-4.013, -10.033, 0.0], [-4.013, -6.02, 0.0], [-8.027, -10.033, 0.0], [-8.027, -6.02, 0.0], [-8.027, -2.007, 0.0], [-4.013, -2.007, 0.0], [-6.02, -2.007, 1.419], [-10.033, -10.033, 1.419], [-2.007, -2.007, 1.419], [-6.02, -10.033, 1.419], [-6.02, -6.02, 1.419], [-2.007, -6.02, 1.419], [-6.02, 0.0, 2.838], [-10.033, -8.027, 2.838], [-2.007, 0.0, 2.838], [-6.02, -8.027, 2.838], [-6.02, -4.013, 2.838], [-2.007, -4.013, 2.838], [-4.013, -4.013, 4.257], [-8.027, -12.04, 4.257], [-8.027, -4.013, 4.257], [-4.013, -12.04, 4.257], [-4.013, -8.027, 4.257], [-8.027, -8.027, 4.257], [-4.016, -2.011, 5.698], [-8.025, -10.041, 5.689], [-7.999, -2.011, 5.688], [-4.026, -10.039, 5.69], [-4.007, -6.012, 5.678], [-8.048, -6.015, 5.672], [-6.034, -5.967, 7.064], [-1.982, -2.063, 7.096], [-6.027, -10.031, 7.137], [-10.04, -10.068, 7.11], [-10.037, -6.044, 7.127], [-6.012, -1.999, 7.165], [-6.019, -7.941, 8.481], [-2.065, -0.066, 8.506], [-10.019, -8.074, 8.526], [-1.941, -4.053, 8.568], [-6.008, -4.02, 8.577], [-10.102, -12.029, 8.614], [-4.014, -8.063, 9.921], [-8.001, -8.025, 9.935], [-3.962, -4.023, 9.972], [-8.047, -12.063, 9.989], [-4.146, -12.059, 10.02], [-7.986, -4.071, 10.064], [-7.462, -10.026, 11.261], [-4.937, -9.928, 11.294], [-3.789, -6.079, 11.386], [-4.155, -2.05, 11.448], [-7.89, -6.1, 11.503], [-8.282, -2.059, 11.501], [-11.183, -11.494, 12.554], [-5.781, -6.732, 12.722], [-6.226, -2.108, 12.842], [-9.852, -6.024, 13.007], [-2.278, -1.964, 12.987], [-3.396, -8.488, 13.163], [-4.547, -4.285, 13.36], [-8.905, -10.112, 13.298], [-6.234, -9.297, 13.934], [-7.202, -11.911, 14.304], [-2.104, -3.942, 14.676], [-7.529, -5.261, 14.399], [-9.125, -7.936, 14.683], [-0.578, -1.287, 15.006], [-5.148, -6.73, 15.212], [-6.18, -2.909, 15.318], [-3.84, -10.706, 15.212], [-3.276, -8.428, 16.032], [-4.257, -4.429, 16.122], [-5.797, -0.316, 14.737], [-8.892, -10.297, 16.342], [-2.044, -6.058, 16.599], [-3.852, -1.586, 16.391], [-7.324, -7.394, 16.425], [-8.427, -3.517, 16.558], [-6.004, -11.33, 16.49], [-6.728, -9.376, 17.974], [-7.86, -5.477, 18.124], [-1.301, -1.426, 17.871], [-11.733, -10.864, 18.028], [-5.085, -6.878, 17.987], [-6.19, -2.948, 18.134], [-10.759, -8.341, 18.612], [-3.876, -4.47, 18.686], [-5.373, -0.368, 18.517], [-8.953, -10.033, 19.211], [-2.058, -6.054, 19.49], [-3.5, -2.022, 19.166], [-6.606, -11.554, 19.774], [-7.805, -7.618, 19.944], [-9.173, -3.5, 19.757], [-4.945, -9.052, 19.861], [-6.117, -5.063, 19.946], [-7.592, -1.048, 19.722], [-4.302, -11.213, 21.336], [-5.494, -7.066, 21.416], [-6.896, -2.982, 21.304], [-5.425, -0.422, 21.378], [-10.742, -8.422, 21.466], [-3.807, -4.576, 21.541]]}}], "run_times": ["structure search with the learned potential PET-MAD (166 atoms): 889 s on 16 vCPUs (AMD EPYC).", "r²SCAN relaxation in our DFT code (166 atoms): 161 s on 16 vCPUs (AMD EPYC).", "r²SCAN single point in our DFT code (166 atoms): 245 s on 60 vCPUs (AMD EPYC)."]}